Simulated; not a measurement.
{"formula": "CaZn2(PO4)2", "space_group": "P-1", "property": "refractive index and optical absorption", "method": {"name": "r²SCAN by independent particles, moved to HSE06's gap, without excitons, local fields, phonons or spin–orbit coupling", "program": "dft", "known_error": "In our tests on 54 crystals with direct gaps over 1.2 eV, it missed the refractive index measured below the gap by 3% on average, while Abbe numbers were about a quarter too high, and absorption near the edge was often only half the measured."}, "notes": ["The remaining notes are on the crystal's structure and ground state.", "The gap in r²SCAN is typically 20 to 30% too narrow, by our tests."], "values": {"refractive_index_at_long_wavelengths": 1.63, "electronic_permittivity": 2.67, "refractive_index_at_589_nm": 1.65, "refractive_index_at_589_nm_by_polarisation": {"at 50° from b": 1.63, "at 38° from a": 1.65, "at 41° from b": 1.66}, "birefringence_at_long_wavelengths": 0.032, "birefringence_at_589_nm": 0.033, "abbe_number": 71, "onset_of_direct_absorption_at_1_per_μm_eV": 6.81, "onset_above_band_gap_eV": 0.92, "onset_of_direct_absorption_at_10_per_μm_eV": 7.48, "direct_absorption_at_589_nm_per_μm": 0, "efficiency_of_an_ideal_solar_cell_0.5_μm_thick_by_direct_absorption_percent": 0.0}, "structure": {"cell": {"a": 4.963, "b": 8.411, "c": 8.953, "alpha": 113.72, "beta": 102.32, "gamma": 94.3}, "sites": [["Ca", "2i", 0.2235, 0.232, 0.0553], ["Zn", "2i", 0.1629, 0.4212, 0.7155], ["Zn", "2i", 0.3792, 0.1098, 0.4134], ["P", "2i", 0.1102, 0.7802, 0.6932], ["P", "2i", 0.3146, 0.7071, 0.1785], ["O", "2i", -0.007, 0.6697, 0.1471], ["O", "2i", 0.0094, 0.3858, 0.2931], ["O", "2i", 0.0406, 0.9395, 0.83], ["O", "2i", 0.0585, 0.2258, 0.4792], ["O", "2i", 0.3796, 0.7539, 0.0425], ["O", "2i", 0.4244, 0.7877, 0.7026], ["O", "2i", 0.4354, 0.8674, 0.3556], ["O", "2i", 0.4367, 0.5496, 0.1949]], "relaxed_in": "r²SCAN", "starting_structure": "a calculated one from the Materials Project"}, "ground_state": {"method": "r²SCAN", "program": "dft", "energy_above_hull_meV_per_atom": 0, "magnetic_order": "none"}, "notes_on_the_results": {"notes": ["Every transition is moved up by 1.28 eV, which makes the least direct gap 5.94 eV, as in HSE06. The band gap in HSE06 is 5.89 eV, and without phonons nothing is absorbed between the two.", "The transition across r²SCAN's least direct gap, at Γ, is forbidden or nearly so: its Kane energy 2|p|²/m is under 0.01 eV. The first transition at that point whose mean Kane energy is 1 eV or more lies 0.86 eV higher.", "Direct absorption that is under 1 per μm, but can still matter in a thick piece, begins at the least direct gap of 5.94 eV.", "Some polarisation reaches 1 per μm at 6.78 eV, and at 6.95 eV all of them do, a spread of 0.17 eV.", "The onsets share the error of HSE06's gap. In our tests on crystals other than halides to which it gave 4 to 6 eV, HSE06 missed 14 measured band gaps by 0.4 eV on average, nearly always too narrow, and 28 edges of absorption by as much, either way."]}, "run_times": {"this_property": ["HSE06 single point with band energies (26 atoms, 16 k-points, bands at 1 k-point): 79 s on 16 vCPUs (AMD EPYC).", "r²SCAN single point with independent-particle optics, 2 runs (26 atoms, 54 k-points): 17 s (1 k-point for the optics, 57 empty bands) and 5.8 min (83 empty bands) on 16 vCPUs (AMD EPYC).", "Together these used 2.0 vCPU-hours."]}}